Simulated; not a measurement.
{"formula": "Ca5Au2Ga2", "space_group": "Cmce", "property": "relaxed structure and formation energy", "method": {"name": "r²SCAN", "program": "dft", "known_error": "On alloys and other crystals with few anions or none in our tests, it missed measured formation enthalpies by 0.05 eV per atom and volumes by 1.5% on average. Its competing phases and elements may have used any of our builds. Put on one zero, their energies agreed within 0.13 meV per atom in nine of ten, but about one magnetic run in fifty ended in another state."}, "notes": ["A learned potential took the relaxation's first steps, and DFT finished it. No distortion of lower symmetry was looked for, except any that an order of spins or orbitals brings, so the crystal may be unstable against one.", "The values with spin–orbit coupling rest on a further run, with no atom moved. All the others leave it out.", "The hull is built from a list of measured and predicted phases of these elements, in the same method. Most of those were relaxed by a learned potential and then loosely by DFT, which in a few left the potential's cell as it was.", "In our tests the cohesive energies of 22 transition metals missed by 0.4 eV per atom on average, and a compound carries its elements' errors in proportion.", "The states at the Fermi level are averaged over about 0.1 eV.", "A label such as Ca1 counts that element's sites, in the structure's order.", "The formation energy is relative to fcc Ca, fcc Au and α-Ga.", "Our list of phases has no other structure of this formula, so none was compared."], "structure": {"cell": {"a": 15.504, "b": 7.823, "c": 8.031}, "sites": [["Ca", "4a", 0, 0, 0], ["Ca", "16g", 0.1402, 0.1741, 0.3304], ["Au", "8d", 0.2007, 0, 0], ["Ga", "8f", 0, 0.1106, 0.6145]], "relaxed_in": "r²SCAN", "before_relaxation": {"source": "a calculated one from the Alexandria database", "space_group": "Cmce", "cell": {"a": 15.653, "b": 7.905, "c": 8.023}, "sites": [["Ca", "4a", 0, 0, 0], ["Ca", "16g", 0.1403, 0.1737, 0.3309], ["Au", "8d", 0.2012, 0, 0], ["Ga", "8f", 0, 0.1144, 0.6148]]}}, "values": {"formation_energy_eV_per_atom": -0.592, "energy_above_hull_meV_per_atom": 61, "cohesive_energy_eV_per_atom": 3.14, "band_gap_eV": 0.0, "states_at_fermi_level_per_eV_per_atom": 0.66, "unenhanced_sommerfeld_coefficient_mJ_per_K2_per_mol_of_atoms": 1.56, "density_g_per_cm3": 5.0, "volume_Å3_per_atom": 27.06, "magnetic_order": "none", "formation_energy_with_spin_orbit_eV_per_atom": -0.594, "band_gap_with_spin_orbit_eV": 0.0, "states_at_fermi_level_with_spin_orbit_per_eV_per_atom": 0.66, "dimensions_of_bonding": 3, "is_polar": false, "nearest_neighbours_Å": {"Ga–Ga": 2.53, "Ca–Au": 3.04}, "neighbours": {"Ca1": "2 Au at 3.11 Å, 4 Ga (2 at 3.18 and 2 at 3.21 Å) and 8 Ca (4 at 3.62 and 4 at 3.69 Å)", "Ca2": "3 Au (1 at 3.04 and 2 at 3.13 Å), 3 Ga (1 at 3.14, 1 at 3.19 and 1 at 3.25 Å) and 3 Ca (1 at 3.62, 1 at 3.64 and 1 at 3.69 Å)", "Au": "7 Ca (2 at 3.04, 1 at 3.11 and 4 at 3.13 Å)", "Ga": "1 Ga at 2.53 Å and 8 Ca at 3.14 to 3.25 Å"}, "lowest_mixture_of_other_formulas": [{"formula": "Ca3Au2", "space_group": "R-3", "share_of_atoms": 0.556, "formation_energy_eV_per_atom": -0.747, "structure_is_by_analogy": true}, {"formula": "CaGa", "space_group": "Cmcm", "share_of_atoms": 0.444, "formation_energy_eV_per_atom": -0.534, "structure_is_from": "the Materials Project"}], "energy_above_that_mixture_meV_per_atom": 61}, "notes_on_the_results": {"notes": ["No lower state came from starting with parallel or opposed spins."]}, "run_times": {"relaxation_and_ground_state": ["The learned potential PET-MAD, first guess at the structure, which DFT may not use (18 atoms): 15 s on 4 vCPUs (AMD EPYC).", "r²SCAN single point, 3 runs (18 atoms): from 30 s (96 k-points, light settings) to 69 s (3×3×3 k-mesh, spin-polarised) on 4 vCPUs (Intel Xeon), summing to 2.2 min.", "r²SCAN single point, 9 runs: from 10 s (18 atoms, 200 k-points) to 63 s (36 atoms, 48 k-points, spin-polarised, light settings) on 16 vCPUs, summing to 4.6 min.", "r²SCAN relaxation (18 atoms, 90 k-points, 4 steps): 18 s on 16 vCPUs (Intel Xeon).", "r²SCAN single point with band energies (18 atoms, 90 k-points, bands at 98 k-points): 65 s on 16 vCPUs (Intel Xeon).", "r²SCAN single point with density of states (18 atoms, 36 k-points, 288-point k-mesh for the density of states): 15 s on 16 vCPUs (Intel Xeon).", "r²SCAN+SOC single point with density of states (18 atoms, 36 k-points, 288-point k-mesh for the density of states): 47 s on 16 vCPUs (AMD EPYC).", "Together these used 2.0 vCPU-hours."]}}